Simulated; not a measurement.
{"formula": "Ag8SnSe6", "space_group": "Pmn2_1", "property": "an insulator's band gap by Slater's half-occupation idea, a semilocal stand-in for GW", "method": {"name": "the DFT-1/2 method, starting from the crystal as relaxed in r²SCAN", "program": "VASP 6.6.1; Quantum ESPRESSO 7.5 for the free atoms' tabulated potentials", "run_in": "PBEsol-1/2", "in_general": "Ferreira, Marques and Teles's method (2008) adds to PBEsol the change in an atom's potential on losing half an electron, cut off to give the widest gap. It is self-consistent, without spin–orbit coupling. Against Tran and Blaha's measured gaps (2017), ours average 0.3 eV too wide for 32 semiconductors (at worst 1.0), and too narrow for five wide-gap oxides (0.5), seven wide-gap halides (1.0), and copper(I) oxide and halides (0.9). Quantum ESPRESSO's atomic code gives that change in the potential, and VASP the levels. Our own scripts trim the change, add it to the PAW data, choose the shells and radii, and find the band edges.", "caveats": ["Its base functional and its rule for d shells were kept here partly because the alternatives overshot measured gaps further, and this crystal may have been among those compared."]}, "structure": {"cell": {"a": 8.057, "b": 7.843, "c": 11.028}, "sites": [["Ag", "2a", 0, 0.1224, 0], ["Ag", "2a", 0, 0.2096, 0.4288], ["Ag", "4b", 0.2181, 0.6663, 0.0978], ["Ag", "4b", 0.212, 0.612, 0.8244], ["Ag", "4b", 0.1921, 0.0338, 0.2226], ["Sn", "2a", 0, 0.7486, 0.475], ["Se", "2a", 0, 0.3128, 0.2031], ["Se", "2a", 0, 0.5007, 0.6225], ["Se", "2a", 0, 0.7915, 0.9561], ["Se", "2a", 0, 1.0051, 0.613], ["Se", "4b", 0.2405, 0.2538, 0.8479]], "relaxed_in": "r²SCAN", "starting_structure": "a measured one from the Crystallography Open Database"}, "values": {"band_gap_in_PBEsol-1/2_in_eV": 0.99, "excess_of_the_least_direct_gap_over_the_band_gap_in_PBEsol-1/2_in_eV": 0}, "notes_on_the_results": {"notes": ["Band gap in PBEsol-1/2, by VASP, on the structure that r²SCAN gave: 0.99 eV, direct, at Γ.", "In plain PBEsol, the valence top's projection on the atoms' orbitals is 48% Se p and 40% Ag d. Half an electron was taken from each of Se 4p and Ag 4d.", "The radii were scanned on a coarser k-mesh, where plain PBEsol gives no gap. Each shell was scanned with the other kept shells corrected. With Se 4p's potential cut off at 1.66, 1.94 and 2.27 Å, the gap is 0.85, 0.99 and 0.85 eV, against 0.20 without it, so 1.94 Å was taken. With Ag 4d's potential cut off at 1.04, 1.21 and 1.42 Å, the gap is 0.92, 0.99 and 0.92 eV, against 0.37 without it, so 1.21 Å was taken.", "With the correction, the projection is 57% Se p and 40% Ag d at the valence top, and 29% Se s, 23% Sn s, 23% Se p and 16% Ag s at the conduction bottom. Only 56% of the bottom projects on the atoms' orbitals, so much of it lies outside their spheres, which those shares don't show.", "Band gap in r²SCAN itself, by our DFT code in the ground state: 0.37 eV, direct, at Γ."]}, "run_times": {"this_calculation": ["VASP, PBEsol-1/2 ground state and band-edge search, with the coarser runs that choose the correction (30 atoms, 36 k-points): 65 min on 16 vCPUs (Intel Xeon)."]}}